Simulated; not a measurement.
{"material": "amorphous Al₈₉Si₁₁ oxynitride with 50% N", "nominal_atomic_percent": {"Al": 39.66, "N": 27.72, "O": 27.72, "Si": 4.9}, "how_its_cells_were_made": "The learned potential PET-MAD-S 1.6 cooled 6 melts of about 101 atoms (starting temperature 3500 to 4200 K) at 77 to 93 K/ps, with its pressure corrected to DFT's, to 45% of their starting temperature, and then to 300 K in a few ps. VASP, in r²SCAN+rVV10 without spin, then relaxed each glass's atoms and volume at 0 K. Springs kept the hot anions from pairing. So fast a quench leaves more disorder than a real glass has, and the composition may really crystallise or unmix.", "cells": 6, "density": {"method": "The volume that VASP's r²SCAN+rVV10 gave after the learned potential's quench.", "known_error": "It was 4% from the measured density (root mean square) in 45 oxide glasses and dense films.", "g_per_cm3": 3.1}, "thermal_conductivity": {"method": "Calculated by the harmonic theory of Allen and Feldman, in r²SCAN+rVV10 without spin, by our plane-wave PAW DFT code. That relaxed each cell's atoms again at its volume, to 0.003 eV/Å, and found its force constants by perturbation theory, at 500 eV and Γ. They were interpolated to 4×4×4 wavevectors, with the long-ranged forces of the Born charges. A mode's diffusivity sums its couplings to the others by the heat flux, and we gave that sum's delta function a Gaussian's standard deviation of 1.6 meV, which is four spacings of the lower half of the modes. The modes have Bose–Einstein statistics, and the structure is frozen at every temperature. Anharmonicity, the long free paths of sound waves, any electrons' heat and a film's interfaces are left out.", "known_error": "It usually reads low, and it failed its check on films. For about 55 bulk oxide glasses at room temperature, it gave a median 0.8 of the measured value, and 0.65 to 1.1 for eight in ten. About a quarter of those were measured as diffusivities, which we multiplied by our own heat capacities. For 19 oxide and nitride films the median was 0.8 too, but that range was 0.5 to 1.6, and it predicted the changes between one laboratory's films no better than assuming none. In–Zn and In–Ga–Zn oxides read 0.45 to 0.75, and no oxide of Hf or Zr could be checked. Other temperatures are nearly unchecked, and the cold values can be much lower still, as Si₃N₄'s was at 100 K.", "numerical_tests": "In tests on three to fourteen oxide cells each, other k-points, a higher cutoff or HSE06 moved the value at 300 K by under 2%. Twice the atoms moved Al₂O₃'s by 2%, and SiO₂'s by −1 ± 8%. VASP's force constants, with our own sum, agreed within 3% in two cells.", "cautions": ["Some of these results are doubtful; see the notes after them."], "at_300_k_w_per_m_k": 1.51, "its_standard_error_over_the_cells": 0.02, "by_cell_at_300_k_w_per_m_k": {"1": 1.51, "2": 1.54, "3": 1.52, "4": 1.56, "5": 1.41, "6": 1.52}, "thermal_diffusivity_at_300_k_mm2_per_s": 0.642, "by_temperature_w_per_m_k": {"100 K": 0.552, "150 K": 0.899, "200 K": 1.17, "250 K": 1.37, "300 K": 1.51, "400 K": 1.7, "500 K": 1.81, "600 K": 1.88}, "notes_on_the_results": {"cautions": ["In cell 4, the Bragg reflections are near or over our limit for a glass, so there may be some crystalline order.", "In every cell, halving or doubling the Gaussian changes the value at 100 K by 14 to 16%."]}}, "minimum_thermal_conductivity": {"method": "Cahill and Pohl's formula, for comparison, with the speeds of sound from Voigt's averages of VASP's r²SCAN+rVV10 elastic constants. For those a learned potential proposed how the ions follow a strain.", "known_error": "For about 75 oxides and nitrides, the value at 300 K was a median 1.0 times the measured one, and 0.7 to 1.6 for eight in ten. Such cells' Young's moduli average about a fifth under the measured ones, so the speeds are probably a tenth low.", "longitudinal_and_transverse_speeds_km_per_s": [9.08, 5.2], "at_300_k_w_per_m_k": 1.5, "at_high_temperature_w_per_m_k": 2.2}, "thermodynamics": {"method": "Our harmonic sums over the same r²SCAN+rVV10 modes of our DFT code, at constant volume.", "known_error": "They weren't checked against measurements. They leave out anharmonicity, expansion, the glass transition and the configurational entropy.", "heat_capacity_j_per_g_k": {"100 K": 0.193, "150 K": 0.364, "200 K": 0.521, "250 K": 0.654, "300 K": 0.76, "400 K": 0.91, "500 K": 1.0, "600 K": 1.06}, "vibrational_entropy_at_300_k_j_per_k_and_mole_of_atoms": 11.9, "zero_point_energy_mev_per_atom": 95.3}, "vibrations": {"method": "Our sums over the same harmonic r²SCAN+rVV10 modes and Allen–Feldman diffusivities of our DFT code, with the cells pooled. A participation ratio is 1 where all atoms share a mode's energy equally.", "known_error": "They weren't checked against measurements. In four cells of various glasses, VASP's wavenumbers agreed within about 5 cm⁻¹ (root mean square). So small a cell describes the lowest band poorly, and overstates a localised mode's participation ratio.", "columns": ["per cent of the modes", "their mean diffusivity in mm²/s", "per cent of the conductivity at 300 K", "their mean participation ratio at Γ", "per cent of the infrared intensity at Γ, by the Born charges of every cell"], "by_wavenumber_per_cm": {"0 to 100": [1.2, 2.466, 7.2, 0.17, 0.2], "100 to 200": [8.5, 0.939, 19.1, 0.46, 1.4], "200 to 300": [14.3, 0.755, 24.0, 0.47, 3.2], "300 to 400": [14.4, 0.709, 20.5, 0.48, 5.7], "400 to 500": [11.8, 0.599, 12.2, 0.48, 7.4], "500 to 600": [12.5, 0.429, 7.8, 0.43, 16.1], "600 to 700": [11.9, 0.303, 4.3, 0.35, 24.8], "700 to 800": [10.4, 0.268, 2.6, 0.29, 20.9], "800 to 900": [8.4, 0.262, 1.6, 0.23, 12.2], "900 to 1000": [4.6, 0.236, 0.6, 0.12, 5.4], "1000 to 1100": [1.9, 0.146, 0.1, 0.05, 2.7], "1100 to 1200": [0.1, 0.027, 0.0, 0.03, 0.1]}}, "dielectric_response": {"method": "Perturbation theory in r²SCAN+rVV10 by our DFT code, on a shifted 2×2×2 mesh, with the ions' part from the harmonic modes at Γ. One soft mode can dominate that part in a cell, so these are medians over every cell.", "known_error": "These weren't themselves checked against measurements. In 356 oxide cells both constants were a median 2% above those of a method in VASP, whose static constant erred by about 25% against measured oxides. That one was 1.6 to 1.8 times too high for five of nine films with much La or Zr, and only 0.4 to 0.6 of the four highest measured constants, those of Nb₂O₅, SrTa₂O₆, LaLuO₃ and a bismuth borate.", "electronic_dielectric_constant": 3.54, "static_dielectric_constant": 9.32, "mean_born_charges_e": {"Al": 2.7, "N": -2.34, "O": -2.04, "Si": 2.98}}, "run_times": ["r²SCAN+rVV10 relaxation, perturbation theory with a field and Allen–Feldman sums in our DFT code, 6 runs (101 atoms): 280 to 360 s each on 16 vCPUs (AMD EPYC)."]}